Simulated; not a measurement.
{"formula": "Ca3CeTh2As6", "space_group": "C2/m", "property": "electric field gradients and quadrupole couplings", "method": {"name": "r²SCAN+rVV10", "program": "dft", "known_error": "In our tests on 74 crystals, 83 quadrupole couplings of various elements lay typically 10% from the measured ones, and within 25% four times in five, though small ones can be far off."}, "notes": ["The gradients are for atoms at rest. Vzz is the tensor's principal value of largest size. A coupling is the size of eQVzz/h, for the isotope's tabulated quadrupole moment Q (Stone, IAEA, INDC(NDS)-0833, 2021). A site's number counts its element's sites in the structure's order.", "Spin–orbit coupling is left out, which can move the gradients at and beside Ce and Th. In our tests it moved some heavy elements' by next to nothing, and Bi's in Bi₂Se₃ by over half.", "We haven't compared a gradient at Th with measurement, so the known error doesn't cover it.", "The remaining notes are on the crystal's structure and ground state.", "r²SCAN leaves the 4f electron of trivalent Ce at the Fermi level, which can make an insulator a metal. A partly filled 4f shell has several states in r²SCAN, and a calculation can end in one that is up to 0.1 eV per atom above the lowest."], "caution": "Some of these results are doubtful; see the notes after them.", "values": {"sites": {"Ca1": {"Vzz_1e21_V_per_m2": -0.42, "asymmetry": 0.83, "isotope": "43Ca", "quadrupole_coupling_size_MHz": 0.419, "highest_NQR_line_MHz": 0.083}, "Ca2": {"Vzz_1e21_V_per_m2": -0.37, "asymmetry": 0.27, "isotope": "43Ca", "quadrupole_coupling_size_MHz": 0.364, "highest_NQR_line_MHz": 0.077}, "Ce": {"Vzz_1e21_V_per_m2": null}, "Th": {"Vzz_1e21_V_per_m2": 7.43, "asymmetry": 0.02, "isotope": "229Th", "quadrupole_coupling_size_MHz": 559, "highest_NQR_line_MHz": 168}, "As1": {"Vzz_1e21_V_per_m2": 2.03, "asymmetry": 0.09, "Vzz_axis": "at 24° to its shortest bond (to Ce)", "isotope": "75As", "quadrupole_coupling_size_MHz": 15.2, "highest_NQR_line_MHz": 7.63}, "As2": {"Vzz_1e21_V_per_m2": 2.05, "asymmetry": 0.13, "Vzz_axis": "at 26° to its shortest bond (to Ce)", "isotope": "75As", "quadrupole_coupling_size_MHz": 15.5, "highest_NQR_line_MHz": 7.75}}}, "structure": {"cell": {"a": 7.384, "b": 12.787, "c": 7.273, "beta": 109.78}, "sites": [["Ca", "2a", 0, 0, 0], ["Ca", "4g", 0, 0.3331, 0], ["Ce", "2d", 0, 0.5, 0.5], ["Th", "4h", 0, 0.1667, 0.5], ["As", "4i", 0.2503, 0, 0.7392], ["As", "8j", 0.2446, 0.3353, 0.7398]], "relaxed_in": "r²SCAN+rVV10", "starting_structure": "a calculated one from the Alexandria database"}, "ground_state": {"method": "r²SCAN+rVV10", "program": "dft", "energy_above_hull_meV_per_atom": 1, "magnetic_order": "none"}, "notes_on_the_results": {"notes": ["In 10²¹ V/m², Vzz comes out as +3.49 (asymmetry 0.06) at Ce. That isn't given as a value, since the f shell may be partly filled, and this calculation can't be relied on for which of its orbitals are filled.", "By Löwdin's projections, As1's p orbital along the axis of Vzz holds 1.32 electrons, and the two across it 1.34 each on average; As2's p orbital along the axis of Vzz holds 1.32 electrons, and the two across it 1.34 each on average. These counts move charge from anions to cations, so they compare only between sites with like neighbours, and to about 0.03 electron. In our tests an imbalance of under 0.2 electron followed the gradient poorly.", "Where the asymmetry is near 1, Vzz's sign and axis say little.", "The remaining notes are on the crystal's structure and ground state.", "At its size, the gap in r²SCAN+rVV10 is typically 20 to 40% too narrow, by our tests, and can be under half the real one.", "Its Ce comes out tetravalent, with no moment, which is doubtful in a compound without N, O, F or Cl: in our tests Ce was trivalent in all 30 such compounds that had a gap and a measured structure, though most of their formulas ask for that. So the real crystal, if it exists, may have moments on Ce, and then a narrower gap or none, whatever the method's usual error."]}, "run_times": {"this_property": ["r²SCAN+rVV10 single point with electric field gradients (12 atoms, 5×5×5 k-mesh): 25 s on 16 vCPUs (Intel Xeon).", "r²SCAN+rVV10 single point (12 atoms, 5×5×5 k-mesh): 40 s on 16 vCPUs (Intel Xeon).", "Together these used 17 vCPU-minutes."]}}